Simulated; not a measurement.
{"material": "amorphous Nb₅₁Ti₂₇La₂₂ oxide", "nominal_atomic_percent": {"La": 7.0, "Nb": 16.22, "O": 68.2, "Ti": 8.59}, "how_its_cells_were_made": "The learned potential PET-MAD-S 1.6 cooled 6 melts of about 101 atoms (starting temperature 3400 to 4400 K) at 75 to 97 K/ps, with its pressure corrected to DFT's, to 45% of their starting temperature, and then to 300 K in a few ps. VASP, in r²SCAN+rVV10 without spin, then relaxed each glass's atoms and volume at 0 K. Springs kept the hot anions from pairing. So fast a quench leaves more disorder than a real glass has, and the composition may really crystallise or unmix.", "cell": "Number 4 of 6. One cell's values scatter about the glass's.", "atoms_in_the_cell": {"La": 6, "Nb": 16, "O": 67, "Ti": 9}, "structure": {"method": "A learned potential's quench, last relaxed in r²SCAN+rVV10 by our DFT code.", "cubic_cell_side_angstrom": 11.08, "positions_angstrom": {"La": [[6.63, 3.75, 8.36], [8.44, 3.06, 4.01], [1.51, 10.98, 8.89], [0.94, 8.54, 1.08], [10.09, 7.79, 4.89], [10.08, 4.81, 8.49]], "Nb": [[0.8, 2.88, 5.4], [8.42, 7.55, 1.34], [2.86, 6.19, 5.09], [2.55, 3.67, 7.95], [6.39, 0.17, 5.27], [3.76, 8.86, 3.59], [4.7, 3.25, 5.51], [6.48, 10.77, 2.03], [9.85, 10.56, 3.2], [1.62, 7.44, 7.55], [9.19, 9.71, 9.49], [4.46, 9.0, 7.39], [6.89, 8.29, 4.13], [5.97, 0.53, 9.62], [6.86, 4.17, 0.63], [2.08, 4.93, 0.12]], "O": [[4.97, 1.22, 5.64], [10.06, 2.03, 5.75], [8.3, 8.6, 10.82], [11.02, 10.01, 4.59], [0.72, 3.86, 7.23], [0.08, 6.7, 3.17], [7.76, 7.38, 5.68], [8.31, 9.82, 4.23], [10.86, 9.46, 10.2], [8.64, 8.65, 8.04], [4.2, 0.93, 10.25], [7.83, 0.61, 6.41], [3.61, 9.46, 1.87], [7.98, 5.76, 7.95], [3.38, 3.98, 1.02], [0.29, 6.85, 8.58], [8.04, 2.68, 1.63], [1.12, 0.96, 6.23], [8.73, 4.21, 10.65], [9.83, 8.88, 2.17], [5.6, 10.02, 3.69], [6.0, 1.53, 8.15], [0.44, 10.83, 2.03], [10.46, 1.86, 0.5], [8.3, 0.06, 1.5], [10.17, 0.09, 8.31], [5.52, 10.0, 8.65], [0.79, 4.28, 1.61], [4.92, 0.97, 1.98], [5.75, 3.68, 2.05], [7.0, 1.01, 3.67], [5.62, 7.41, 7.74], [0.93, 9.26, 7.09], [9.91, 1.33, 3.12], [10.01, 6.62, 0.64], [2.68, 5.82, 7.02], [2.66, 2.94, 6.03], [3.56, 8.06, 5.81], [0.3, 4.55, 10.36], [7.36, 6.02, 1.06], [0.99, 7.04, 5.74], [4.47, 3.67, 7.42], [1.01, 2.37, 3.62], [2.73, 10.25, 4.3], [10.44, 4.29, 4.86], [6.98, 8.83, 2.1], [6.02, 9.43, 5.96], [8.85, 2.78, 8.12], [3.06, 8.29, 8.53], [2.79, 4.84, 9.44], [4.39, 5.14, 5.04], [9.56, 4.54, 2.46], [2.16, 2.17, 8.83], [8.23, 7.13, 3.31], [2.46, 1.44, 1.4], [2.64, 7.37, 3.47], [1.77, 4.78, 4.42], [6.9, 2.22, 10.6], [2.27, 10.21, 10.92], [6.54, 3.45, 5.6], [2.17, 6.68, 0.51], [5.27, 7.51, 3.84], [8.05, 0.13, 9.92], [3.22, 10.46, 7.02], [5.75, 10.44, 0.36], [3.87, 2.86, 3.8], [5.76, 4.57, 10.36]], "Ti": [[8.59, 1.59, 0.36], [0.6, 1.54, 1.91], [7.37, 7.37, 7.47], [3.59, 0.04, 0.68], [0.2, 4.97, 3.3], [1.66, 10.43, 5.78], [10.1, 4.77, 0.69], [9.3, 1.31, 7.22], [4.15, 2.68, 2.1]]}}, "density": {"method": "The volume that VASP's r²SCAN+rVV10 gave after the learned potential's quench.", "known_error": "It was 4% from the measured density (root mean square) in 45 oxide glasses and dense films.", "g_per_cm3": 4.67}, "thermal_conductivity": {"method": "Calculated by the harmonic theory of Allen and Feldman, in r²SCAN+rVV10 without spin, by our plane-wave PAW DFT code. That relaxed the cell's atoms again at its volume, to 0.003 eV/Å, and found its force constants by perturbation theory, at 500 eV and Γ. They were interpolated to 4×4×4 wavevectors, with the long-ranged forces of the Born charges. A mode's diffusivity sums its couplings to the others by the heat flux, and we gave that sum's delta function a Gaussian's standard deviation of 1.1 meV, which is four spacings of the lower half of the modes. The modes have Bose–Einstein statistics, and the structure is frozen at every temperature. Anharmonicity, the long free paths of sound waves, any electrons' heat and a film's interfaces are left out.", "known_error": "It usually reads low, and it failed its check on films. For about 55 bulk oxide glasses at room temperature, it gave a median 0.8 of the measured value, and 0.65 to 1.1 for eight in ten. About a quarter of those were measured as diffusivities, which we multiplied by our own heat capacities. For 19 oxide and nitride films the median was 0.8 too, but that range was 0.5 to 1.6, and it predicted the changes between one laboratory's films no better than assuming none. In–Zn and In–Ga–Zn oxides read 0.45 to 0.75, and no oxide of Hf or Zr could be checked. Other temperatures are nearly unchecked, and the cold values can be much lower still, as Si₃N₄'s was at 100 K.", "cautions": ["Some of these results are doubtful; see the notes after them."], "at_300_k_w_per_m_k": 0.782, "along_x_y_and_z_at_300_k_w_per_m_k": [0.825, 0.764, 0.757], "by_temperature_w_per_m_k": {"100 K": 0.401, "150 K": 0.546, "200 K": 0.65, "250 K": 0.726, "300 K": 0.782, "400 K": 0.854, "500 K": 0.896, "600 K": 0.922}, "notes_on_the_results": {"cautions": ["In this cell, some interpolated modes away from Γ are imaginary, and are left out."]}}, "dielectric_response": {"method": "Perturbation theory in r²SCAN+rVV10 by our DFT code, on a shifted 2×2×2 mesh, with the ions' part from the harmonic modes at Γ. One soft mode can dominate that part in a cell.", "known_error": "These weren't themselves checked against measurements. In 356 oxide cells both constants were a median 2% above those of a method in VASP, whose static constant erred by about 25% against measured oxides. That one was 1.6 to 1.8 times too high for five of nine films with much La or Zr, and only 0.4 to 0.6 of the four highest measured constants, those of Nb₂O₅, SrTa₂O₆, LaLuO₃ and a bismuth borate.", "electronic_dielectric_constant": 4.67, "static_dielectric_constant": 31.9, "mean_born_charges_e": {"La": 4.61, "Nb": 6.19, "O": -2.54, "Ti": 4.88}}, "run_times": ["r²SCAN+rVV10 relaxation, perturbation theory with a field and Allen–Feldman sums in our DFT code (98 atoms): 534 s on 16 vCPUs (AMD EPYC)."]}